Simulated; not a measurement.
{"formula": "Ba6Pd2Ag", "space_group": "P-31m", "property": "surface energy and work function", "of": {"face": "(0 0 0 1)", "terminations": ["Ag, with 3 Ba at 2.04 Å beneath it as cut", "3 Ba, with 2 Pd at 1.79 Å beneath it as cut"]}, "method": {"name": "r²SCAN on a slab", "program": "dft", "known_error": "In our r²SCAN tests, work functions were 0.2 eV too low on average and up to 0.7 (37 faces of 16 crystals), and five elements' mean surface energies within 21% of measurement; compounds' are untested."}, "notes": ["The surface stress is rough: in our test on one face of a metal, it went from 0.8 to 1.9 N/m with the mesh and the thickness.", "The cut breaks 5.4 Ba–Ag (3.42 Å) bonds per nm², for the two new faces together.", "The slab's two sides differ, so its energy and stress are their means, and any pair of numbers is in the order of the terminations.", "The slab is bare and stoichiometric. A learned potential (PET-OMat) chose its cut and starting positions, from which r²SCAN relaxed it, with its middle held. A reconstruction may have been missed, and no other thickness was tried."], "caution": "Some of these results are doubtful; see the notes after them.", "values": {"mean_surface_energy_J_per_m2": 0.35, "work_function_eV": [3.06, 2.4], "mean_tensile_surface_stress_averaged_over_directions_N_per_m": 0.0, "outer_atoms_move_out_from_slab_middle_A": [{"Ag": -0.04}, {"Ba": -0.08}]}, "structure": {"cell": {"a": 7.994, "c": 7.666}, "sites": [["Ba", "6k", 0.3435, 0, 0.2341], ["Pd", "2c", "1/3", "2/3", 0], ["Ag", "1b", 0, 0, 0.5]], "relaxed_in": "r²SCAN", "starting_structure": "a calculated one from the Alexandria database", "slab": {"atoms": 18, "thickness_A": 15.3, "surface_cell": {"a": 7.99, "b": 7.99, "gamma": 120.0}}}, "ground_state": {"method": "r²SCAN", "program": "dft", "energy_above_hull_meV_per_atom": 17, "magnetic_order": "none"}, "notes_on_the_results": {"notes": ["The atoms of so soft a crystal can stay where the learned potential left them, with forces under the limit, so the outer atoms' moves are unsure.", "Another cut of this face gives 0.34 J/m²."]}, "run_times": {"this_property": ["The learned potential PET-OMat, first guess at the structure, which DFT may not use (9 atoms): 11 s on 4 vCPUs (AMD EPYC).", "The learned potential PET-OMat, screening and relaxations of candidate slabs, 3 runs (at most 112 atoms): from 36 s (1 face) to 2.9 min (12 faces) on 16 vCPUs (AMD EPYC), summing to 4.1 min.", "r²SCAN relaxation in a fixed cell, 2 runs (18 atoms, 25 k-points, cell with vacuum, 4 steps): 85 s to 2.1 min each on 4 vCPUs.", "r²SCAN relaxation in a fixed cell (36 atoms, 15 k-points, cell with vacuum, 4 steps): 6 s on one H100 GPU.", "r²SCAN relaxation in a fixed cell, 2 runs (cell with vacuum, 5 steps): 58 s (36 atoms, 15 k-points) and 66 s (27 atoms, 20 k-points) on 16 vCPUs (AMD EPYC).", "r²SCAN single point, 8 runs: from 39 s (18 atoms, 49 k-points, cell with vacuum) to 5.8 min (27 atoms, 35 k-points, cell with vacuum) on 4 vCPUs, summing to 29 min.", "r²SCAN single point, 2 runs: 45 s (18 atoms, 280 k-points) and 77 s (36 atoms, 28 k-points, cell with vacuum) on 16 vCPUs.", "Together these used 4.4 vCPU-hours and 6 s of an H100.", "These runs were for 5 cuts of its faces together."]}}